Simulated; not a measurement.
{"series": "Binding of C₃H₆NO₃⁻, to give M(III) with 1 × L-serinate, at a net charge of +2", "what_changes": "the element M", "about": "These values are gathered from the members' own records, and the series may have further members that aren't given here. A pair of members is compared in the methods that have both. The methods disagree on it if two put it in opposite orders, each by more than any stated margin, and it's otherwise too close to tell if one is within that margin. Signs are counted likewise. A percentage is null where the mean size is within the margin. Agreement between methods doesn't show that they're right.", "quantities": [{"quantity": "log₁₀ K of binding, with 12 outer waters", "methods_and_checks": ["Single points in def2-TZVPD and SMD water, with any CCSD(T) in a local approximation (DLPNO) and near its basis limit, on B3LYP-D4's structures and vibrations of the lowest forms that a learned potential proposed, at 25 °C. Any CCSD(T) has ωB97M-V's outer waters. All methods share their arrangements, which scatter by about 6 kJ/mol a solute, so small differences between members may be chance. Against 553 binding constants that were measured, or follow from measured constants, ωB97M-V's values with 12 outer waters were 2.5 powers of ten off on average (50% of their mean size), with a mean error of +1.8. The other methods' average misses were: PBE0-D3(BJ) 3.3, r²SCAN-D4 2.9, CCSD(T) 2.5 (on 131). Between like-charged cases that differ only in the ion or the ligand, the 2741 changes were off by 67% of their measured mean size, and 92% of the 1754 of a power of ten or more had the right sign. Within one oxidation state, the 2708 changes were off by 67% of their measured mean size, and 92% of the 1736 of a power of ten or more had the right sign. The check of ωB97M-V, whose marks were 2 powers of ten, 50% and 85%, was missed."], "members": [{"member": "Al", "note": "[Al(H₂O)₆]³⁺ + C₃H₆NO₃⁻ ⇌ [Al(C₃H₆NO₃)(H₂O)₄]²⁺ + 2 H₂O.", "ωB97M-V": 6.8, "PBE0-D3(BJ)": 8.5, "r²SCAN-D4": 6.5, "CCSD(T)": 7.4}, {"member": "Fe", "note": "[Fe(H₂O)₆]³⁺ + C₃H₆NO₃⁻ ⇌ [Fe(C₃H₆NO₃)(H₂O)₄]²⁺ + 2 H₂O.", "ωB97M-V": 11.7, "PBE0-D3(BJ)": 12.8, "r²SCAN-D4": 13.8}, {"member": "Ga", "note": "[Ga(H₂O)₆]³⁺ + C₃H₆NO₃⁻ ⇌ [Ga(C₃H₆NO₃)(H₂O)₄]²⁺ + 2 H₂O.", "ωB97M-V": 9.7, "PBE0-D3(BJ)": 11.4, "r²SCAN-D4": 9.5, "CCSD(T)": 11.9}, {"member": "Ru", "note": "[Ru(H₂O)₆]³⁺ + C₃H₆NO₃⁻ ⇌ [Ru(C₃H₆NO₃)(H₂O)₄]²⁺ + 2 H₂O.", "ωB97M-V": 13.0, "PBE0-D3(BJ)": 14.7, "r²SCAN-D4": 13.7}, {"member": "In", "note": "[In(H₂O)₆]³⁺ + C₃H₆NO₃⁻ ⇌ [In(C₃H₆NO₃)(H₂O)₄]²⁺ + 2 H₂O.", "ωB97M-V": 11.1, "PBE0-D3(BJ)": 13.7, "r²SCAN-D4": 12.0, "CCSD(T)": 12.8}, {"member": "Ce", "note": "[Ce(H₂O)₈]³⁺ + C₃H₆NO₃⁻ ⇌ [Ce(C₃H₆NO₃)(H₂O)₆]²⁺ + 2 H₂O.", "ωB97M-V": 6.7, "PBE0-D3(BJ)": 7.1, "r²SCAN-D4": 7.1}], "agreement": {"margin": 0.5, "all methods": {"on_each_member's_sign": {"agree": 6, "disagree": 0}, "on_each_pair's_order": {"agree": 12, "disagree": 2, "too_close_to_tell": 1}}, "PBE0-D3(BJ) against ωB97M-V": {"on_each_member's_sign": {"agree": 6, "disagree": 0}, "on_each_pair's_order": {"agree": 13, "disagree": 1, "too_close_to_tell": 1}, "mean_difference": 1.53, "mean_absolute_difference_as_percent_of_the_mean_size": 15.6, "mean_absolute_difference_in_changes_between_members_as_percent_of_their_mean_size": 26.9}, "r²SCAN-D4 against ωB97M-V": {"on_each_member's_sign": {"agree": 6, "disagree": 0}, "on_each_pair's_order": {"agree": 13, "disagree": 0, "too_close_to_tell": 2}, "mean_difference": 0.6, "mean_absolute_difference_as_percent_of_the_mean_size": 7.8, "mean_absolute_difference_in_changes_between_members_as_percent_of_their_mean_size": 32.8}, "CCSD(T) against ωB97M-V": {"on_each_member's_sign": {"agree": 3, "disagree": 0}, "on_each_pair's_order": {"agree": 3, "disagree": 0}, "mean_difference": 1.5, "mean_absolute_difference_as_percent_of_the_mean_size": 16.3, "mean_absolute_difference_in_changes_between_members_as_percent_of_their_mean_size": 37.2}}}, {"quantity": "log₁₀ K of binding, with no outer waters", "methods_and_checks": ["Single points in def2-TZVPD and SMD water, with any CCSD(T) in a local approximation (DLPNO) and near its basis limit, on B3LYP-D4's structures and vibrations of the lowest forms that a learned potential proposed, at 25 °C. Each species' form was chosen by ωB97M-V, allowing for outer waters, and so needn't be its lowest without them, or in another method. Against 553 binding constants that were measured, or follow from measured constants, ωB97M-V's values with no outer waters were 9.3 powers of ten off on average (185% of their mean size), with a mean error of +9.3. The other methods' average misses were: PBE0-D3(BJ) 10.0, r²SCAN-D4 10.1, LC-ωPBE-D3(BJ) 10.4, CCSD(T) 9.1 (on 188). Between like-charged cases that differ only in the ion or the ligand, the 2741 changes were off by 121% of their measured mean size, and 93% of the 1754 of a power of ten or more had the right sign. Within one oxidation state, the 2708 changes were off by 120% of their measured mean size, and 93% of the 1736 of a power of ten or more had the right sign. The check of ωB97M-V, whose marks were 2 powers of ten, 50% and 85%, was missed."], "members": [{"member": "Al", "note": "[Al(H₂O)₆]³⁺ + C₃H₆NO₃⁻ ⇌ [Al(C₃H₆NO₃)(H₂O)₄]²⁺ + 2 H₂O.", "ωB97M-V": 19.5, "PBE0-D3(BJ)": 20.6, "r²SCAN-D4": 19.2, "LC-ωPBE-D3(BJ)": 21.1, "CCSD(T)": 20.2}, {"member": "Fe", "note": "[Fe(H₂O)₆]³⁺ + C₃H₆NO₃⁻ ⇌ [Fe(C₃H₆NO₃)(H₂O)₄]²⁺ + 2 H₂O.", "ωB97M-V": 25.0, "PBE0-D3(BJ)": 26.6, "r²SCAN-D4": 28.5, "LC-ωPBE-D3(BJ)": 27.0}, {"member": "Ga", "note": "[Ga(H₂O)₆]³⁺ + C₃H₆NO₃⁻ ⇌ [Ga(C₃H₆NO₃)(H₂O)₄]²⁺ + 2 H₂O.", "ωB97M-V": 22.1, "PBE0-D3(BJ)": 23.3, "r²SCAN-D4": 22.3, "LC-ωPBE-D3(BJ)": 23.6, "CCSD(T)": 24.3}, {"member": "Ru", "note": "[Ru(H₂O)₆]³⁺ + C₃H₆NO₃⁻ ⇌ [Ru(C₃H₆NO₃)(H₂O)₄]²⁺ + 2 H₂O.", "ωB97M-V": 30.1, "PBE0-D3(BJ)": 32.2, "r²SCAN-D4": 32.2, "LC-ωPBE-D3(BJ)": 31.5}, {"member": "In", "note": "[In(H₂O)₆]³⁺ + C₃H₆NO₃⁻ ⇌ [In(C₃H₆NO₃)(H₂O)₄]²⁺ + 2 H₂O.", "ωB97M-V": 19.0, "PBE0-D3(BJ)": 20.2, "r²SCAN-D4": 19.4, "LC-ωPBE-D3(BJ)": 20.2, "CCSD(T)": 20.7}, {"member": "Ce", "note": "[Ce(H₂O)₈]³⁺ + C₃H₆NO₃⁻ ⇌ [Ce(C₃H₆NO₃)(H₂O)₆]²⁺ + 2 H₂O.", "ωB97M-V": 11.1, "PBE0-D3(BJ)": 10.8, "r²SCAN-D4": 11.2, "LC-ωPBE-D3(BJ)": 11.5}], "agreement": {"margin": 0.5, "all methods": {"on_each_member's_sign": {"agree": 6, "disagree": 0}, "on_each_pair's_order": {"agree": 14, "disagree": 0, "too_close_to_tell": 1}}, "PBE0-D3(BJ) against ωB97M-V": {"on_each_member's_sign": {"agree": 6, "disagree": 0}, "on_each_pair's_order": {"agree": 14, "disagree": 0, "too_close_to_tell": 1}, "mean_difference": 1.15, "mean_absolute_difference_as_percent_of_the_mean_size": 5.9, "mean_absolute_difference_in_changes_between_members_as_percent_of_their_mean_size": 11.7}, "r²SCAN-D4 against ωB97M-V": {"on_each_member's_sign": {"agree": 6, "disagree": 0}, "on_each_pair's_order": {"agree": 14, "disagree": 0, "too_close_to_tell": 1}, "mean_difference": 1.0, "mean_absolute_difference_as_percent_of_the_mean_size": 5.2, "mean_absolute_difference_in_changes_between_members_as_percent_of_their_mean_size": 21.8}, "LC-ωPBE-D3(BJ) against ωB97M-V": {"on_each_member's_sign": {"agree": 6, "disagree": 0}, "on_each_pair's_order": {"agree": 14, "disagree": 0, "too_close_to_tell": 1}, "mean_difference": 1.35, "mean_absolute_difference_as_percent_of_the_mean_size": 6.4, "mean_absolute_difference_in_changes_between_members_as_percent_of_their_mean_size": 8.0}, "CCSD(T) against ωB97M-V": {"on_each_member's_sign": {"agree": 3, "disagree": 0}, "on_each_pair's_order": {"agree": 2, "disagree": 0, "too_close_to_tell": 1}, "mean_difference": 1.53, "mean_absolute_difference_as_percent_of_the_mean_size": 7.6, "mean_absolute_difference_in_changes_between_members_as_percent_of_their_mean_size": 48.4}}}, {"quantity": "the product's shortest bond from the centre to that ligand, in Å", "methods_and_checks": ["B3LYP-D4 in C-PCM water, with no outer waters. Each species' form was chosen by ωB97M-V, allowing for outer waters, and so needn't be its lowest without them, or in another method."], "members": [{"member": "Al", "note": "In [Al(C₃H₆NO₃)(H₂O)₄]²⁺.", "B3LYP-D4": 1.847}, {"member": "Fe", "note": "In [Fe(C₃H₆NO₃)(H₂O)₄]²⁺.", "B3LYP-D4": 1.84}, {"member": "Ga", "note": "In [Ga(C₃H₆NO₃)(H₂O)₄]²⁺.", "B3LYP-D4": 1.94}, {"member": "Ru", "note": "In [Ru(C₃H₆NO₃)(H₂O)₄]²⁺.", "B3LYP-D4": 1.969}, {"member": "In", "note": "In [In(C₃H₆NO₃)(H₂O)₄]²⁺.", "B3LYP-D4": 2.15}, {"member": "Ce", "note": "In [Ce(C₃H₆NO₃)(H₂O)₆]²⁺.", "B3LYP-D4": 2.463}]}]}